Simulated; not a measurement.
{"formula": "C2H8N10O2", "space_group": "P2_1/c", "property": "effective masses", "method": {"name": "r²SCAN+rVV10 without spin–orbit coupling or phonons, as the bare bands' conductivity masses, averaged over each edge's carriers at 300 K", "program": "The DFT code and BoltzTraP2 26.3.1"}, "notes": ["A carrier's mass is the harmonic mean over directions.", "The distance to the next band is the least at one k-point, among the states within 0.1 eV of the edge.", "Values are capped at 50 mₑ. A heavier mass is only rough, and the interpolation's noise can make it far too light.", "Coordinates of k are in the reciprocal axes of the conventional cell.", "The remaining notes are on the crystal's structure and ground state.", "In a crystal of molecules, the gap in r²SCAN+rVV10 was typically 35 to 45% narrower than by G₀W₀ in our tests."], "values": {"electron_mass_mₑ": 8.1, "electron_masses_by_direction_mₑ": {"at 6° from a": 3.3, "at 6° from the normal to the ab plane": 16, "along b": "over 50"}, "electron_density_of_states_mass_mₑ": 8.3, "effective_density_of_conduction_states_at_300_K_per_cm3": 6e+20, "conduction_bottom_at": "Γ", "distance_to_the_next_conduction_band_eV": 0.0, "hole_mass_mₑ": 6.5, "hole_masses_by_direction_mₑ": {"at 10° from the normal to the ab plane": 3.6, "at 10° from a": 5.4, "along b": "over 50"}, "hole_density_of_states_mass_mₑ": 8.1, "effective_density_of_valence_states_at_300_K_per_cm3": 5.8e+20, "valence_top_at": "zone-boundary point k = (0.5, 0, −0.5)", "distance_to_the_next_valence_band_eV": 0.0}, "structure": {"cell": {"a": 3.503, "b": 14.344, "c": 7.383, "beta": 101.38}, "sites": [["C", "4e", 0.0242, 0.0283, 0.4236], ["H", "4e", 0.2521, 0.1811, 0.7472], ["H", "4e", 0.3773, 0.7181, 0.5838], ["H", "4e", 0.3588, 0.6123, 0.6906], ["H", "4e", 0.3414, 0.1279, 0.9564], ["O", "4e", 0.1415, 0.6775, 0.968], ["N", "4e", -0.037, 0.1216, 0.4134], ["N", "4e", 0.034, 0.1515, 0.2519], ["N", "4e", 0.1301, 0.0012, 0.2673], ["N", "4e", 0.1326, 0.0782, 0.1662], ["N", "4e", 0.4655, 0.1606, 0.8576]], "relaxed_in": "r²SCAN+rVV10", "starting_structure": "a calculated one from the Materials Cloud three-dimensional crystals database, as copied in the data set Massive Atomic Diversity"}, "ground_state": {"method": "r²SCAN+rVV10", "program": "dft", "energy_above_hull_meV_per_atom": 330, "magnetic_order": "none"}, "notes_on_the_results": {"notes": ["Electrons, whose edge lies at Γ: 3.27 mₑ at 6° from a, 16.3 at 6° from the normal to the ab plane and 180 along b, with a harmonic mean of 8.05. Their density-of-states mass, with all bands and valleys, is 8.34 mₑ. At the edge's own wavevector, the next band lies 0.02 eV higher. Among the states within 0.1 eV of the edge, that vertical distance falls to zero.", "Holes, whose edge lies at the zone-boundary point k = (0.5, 0, −0.5): 3.62 mₑ at 10° from the normal to the ab plane, 5.41 at 10° from a and 310 along b, with a harmonic mean of 6.46. Their density-of-states mass, with all bands and valleys, is 8.13 mₑ. Two bands meet at the edge, to within 5 meV."], "on_the_method": {"known_error": "We have no test on crystals of molecules or on bands as narrow as its electrons' and holes', whose masses depend strongly on the functional, and whose real carriers often hop as small polarons."}}, "run_times": {"this_property": ["r²SCAN+rVV10 single point with band energies, 4 runs (44 atoms, 24 k-points): from 13 s (bands at 62 k-points) to 58 s (bands at 320 k-points) on 16 vCPUs (Intel Xeon), summing to 2.7 min.", "BoltzTraP2, band interpolation and Boltzmann transport (44 atoms, 4 bands, 210 irreducible k-points): 3 s on 4 vCPUs (AMD EPYC).", "Together these used 44 vCPU-minutes."]}}